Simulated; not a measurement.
{"formula": "Ba2Cu2Al", "space_group": "R-3m", "property": "orbital make-up of the electronic states", "method": {"name": "r²SCAN+rVV10, with Löwdin's projections of the states", "program": "our DFT code", "known_error": "In our tests on 61 crystals, our DFT code and VASP agreed within 0.05 eV on a centre and 1 point on a share nine times in ten, but another choice of orbitals often changes a share by 10 to 60% of itself, and typically moves a centre by 0.1 eV, or by 0.3 for an early metal's d and 0.7 for a metal's p."}, "notes": ["Our DFT code projects the states on free atoms' orbitals, made orthogonal by Löwdin's method, and our own script averages over energy, so counts and shares are approximate."], "caution": "The crystal's structure or ground state is in some doubt; see the notes after the results.", "structure": {"cell": {"a": 4.308, "c": 28.463}, "sites": [["Ba", "6c", 0, 0, 0.4284], ["Cu", "6c", 0, 0, 0.3205], ["Al", "3a", 0, 0, 0]], "relaxed_in": "r²SCAN+rVV10", "starting_structure": "a calculated one from the Alexandria database"}, "values": {"filled_shells": null, "shares_at_the_fermi_level_percent": null}, "ground_state": {"method": "r²SCAN+rVV10", "program": "our DFT code", "energy_above_hull_meV_per_atom": 2, "magnetic_order": "ferromagnetic", "kind_of_order_is_decided_in_this_method": false}, "notes_on_the_results": {"notes": ["A run for this analysis departs from the ground state's: a moment differs by 0.35 μB. So one of the two isn't converged, or they are in different states. For that reason its figures, which follow, don't count as the crystal's values. Filled states per atom, of the shells that this analysis covers, with their centre, and in brackets their mean energies around the 10% and the 90% mark: Ba 5p, 6.0 electrons at −14.30 eV (−14.53 to −14.12); Cu 3d, 9.8 electrons at −3.24 eV (−4.07 to −2.49); Al 3p, 3.2 electrons at −2.30 eV (−5.60 to −0.27). Energies are from the Fermi level, and states are counted down to −12 eV, or −17 for Ba 5p and Al 3p. A shell may have gaps between its marks, and a little weight in a distant band can pull either one far out.", "A run for this analysis departs from the ground state's: a moment differs by 0.35 μB. So one of the two isn't converged, or they are in different states. For that reason its figures, which follow, don't count as the crystal's values. States at the Fermi level, per eV and per atom of each element: Ba 5d 0.728, Cu 3d 0.085 and Al 3p 0.497. So the states there are 55% Ba 5d, 6% Cu 3d, 19% Al 3p and 20% in other orbitals. The d shell of Ba is wide enough to take in part of its neighbours' states, so its share can be too high. All the states, of both spins, per eV and atom: 0.532 at the Fermi level. Below it they average 0.871 over 0.3 eV and 0.594 over 1.5 eV, and above it 0.588 and 0.795. Within 1.5 eV of the Fermi level, and averaged over about 0.1 eV, that density is highest (1.02) at +1.45 eV. It is lowest (0.27) at the lower end of that range.", "The remaining notes are on the crystal's structure and ground state.", "The magnetic order is undecided, since no order with opposed spins was tried. DFT often gives a metal weak moments that the real one lacks, so this one's may not be real."]}, "run_times": {"this_property": ["Our DFT code, r²SCAN+rVV10 single point with density of states, 4 runs (5 atoms, 18×18×18 k-mesh for the density of states, spin-polarised): from 75 s (10×10×10 k-mesh) to 2.3 min (15×15×15 k-mesh) on 16 vCPUs (AMD EPYC), summing to 6.9 min.", "Of these, the runs added for the analysis of the shells (methods run: r²SCAN+rVV10) used 59 vCPU-minutes.", "Of these, the runs added for the analysis of the Fermi level (methods run: r²SCAN+rVV10) used 51 vCPU-minutes.", "A calculation may also rest on runs that weren't added for it."]}}